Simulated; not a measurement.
{"property": "how strain changes a hop's barrier", "host": "zinc-blende ZnTe", "formula": "ZnTe", "defect": "an interstitial Ni", "symbol": "Ni_i", "method": "Plane-wave PAW DFT, in a supercell of 256 sites with one k-point away from Γ, Gaussian smearing of 0.01 eV and no symmetry, at 0 K and without vibrations, dispersion or spin–orbit coupling. The starts are the lowest form and the highest saddle of the lowest path for long-range travel that a search with elastic bands had found in r²SCAN, without strain and with an older build. r²SCAN relaxed the atoms to 0.005 eV/Å without strain, and to 0.01 at each strain of the series. The saddle, to twice those forces, came from a minimum-mode search that tested its curvature and order once but not its ends, and was mostly followed by relaxations across that mode and our own Newton steps along it. HSE06 and PBEsol each moved the atoms again, without strain. Each method has its own lattice and elastic constants, and its cutoff's middle is 570 eV in r²SCAN, 390 eV in HSE06 and 390 eV in PBEsol. Each relaxed cell was searched for lower electronic states. A strained one starts from the unstrained structure and magnetic order, so another form may come lower under strain. Dipoles come from the stress less the perfect supercell's, averaged over the defect's own symmetry.", "known_error": "This kind missed its check against measurements. The main methods missed five measured migration volumes, all small, by 93% of their mean size on average. Only one was in a host with a gap, germanium, where r²SCAN has the right sign but over twice the size. No saddle's anisotropy was checked. A migration volume can depend on the supercell's size, mostly in oxides and Ge. In r²SCAN a larger supercell changed 13 of 77 migration volumes by over 10% and 0.5 Å³, with a median of 19% among those. Ten of them were among the 32 in oxides, and two among the five in Ge.", "definitions": "Strain and stress are positive in tension. The conventional cell's a lies along x and its b in the plane of x and y, and tensors are listed as xx, yy, zz, yz, xz and xy. The elastic dipole is minus the formation energy's slope in the strain, with the atoms' chemical potentials fixed. The relaxation volume is that energy's slope in the pressure, where 1 Å³ is 6.24 meV/GPa. It's the crystal's change of volume at a fixed number of sites. An atom's listed neighbours are only its nearest, and may leave out bonds that are over about a tenth longer. The barrier is the saddle's energy over the lowest form's, which needn't lie beside it, and leaves out the defect's formation. The migration dipole is the saddle's less the mean over the lowest form's orientations, and a positive migration volume means that pressure raises the barrier. Under biaxial strain the crystal is a film on the named plane with a free face, and under uniaxial stress a bar along the named direction with free sides, both by linear elasticity. Slopes are for the printed orientation under each equivalent plane or direction. The series takes at each sign the one that lowers the energy most, as if the defect could turn, and does so for the form and the saddle separately, so it gives the easiest copy of this hop, which needn't be enough for long-range travel. The barrier's slopes hold only while a strain splits the lowest form's orientations by less than kT.", "notes": ["Another saddle on the path lay within 0.15 eV of this one, and could become the highest under strain.", "This charge needn't be the stable one at a given Fermi level."], "host_crystal": {"space_group": "F-43m", "a_b_c_Å": {"r²SCAN": [6.114, 6.114, 6.114], "HSE06": [6.146, 6.146, 6.146], "PBEsol": [6.066, 6.066, 6.066]}, "volume_per_atom_Å3": {"r²SCAN": 28.57, "HSE06": 29.02, "PBEsol": 27.9}, "bulk_modulus_GPa": {"r²SCAN": 50, "HSE06": 48, "PBEsol": 50}, "elastic_constants_in_r²SCAN_GPa": {"C11": 72, "C12": 39, "C44": 34}, "band_gap_eV": {"r²SCAN": 1.8, "HSE06": 2.16, "PBEsol": 1.24}, "gap_under_pressure_meV_per_GPa": {"r²SCAN": 100.9, "HSE06": 109.3, "PBEsol": 94.1}}, "lowest_form": {"charge": 0, "net_spin_μB": 0, "structure_in_r²SCAN": {"point_group_within_0.04_Å": "3m", "in_words": "One Ni lies between the sites, with 3 Zn at 2.51 Å and 3 Te at 2.57 to 2.58 Å.", "nearest_atoms_Å": ["Ni 0.00 0.00 0.00", "Zn 0.70 -2.31 0.70", "Zn -2.31 0.70 0.70", "Zn 0.70 0.70 -2.31", "Te -0.77 2.33 -0.77", "Te -0.77 -0.77 2.33", "Te 2.33 -0.77 -0.77"]}, "Bader_charges_and_volumes_in_r²SCAN": "Ni -0.04 e and 16.4 Å³; the perfect host's Te -0.61 e and 40.1 Å³; the perfect host's Zn +0.61 e and 17.0 Å³", "elastic_dipole_eV": {"r²SCAN": [1.4, 1.4, 1.4, 1.3, 1.3, 1.3], "HSE06": [1.1, 1.1, 1.1, 1.2, 1.2, 1.2], "PBEsol": [1.4, 1.4, 1.4, 1.2, 1.2, 1.2]}, "relaxation_volume_Å3": {"r²SCAN": 4.4, "HSE06": 3.8, "PBEsol": 4.3}}, "saddle": {"charge": 0, "net_spin_μB": 0, "structure_in_r²SCAN": {"point_group_within_0.04_Å": "m", "in_words": "One Ni lies between the sites, with 1 Zn at 2.24 Å, 2 Te at 2.55 Å and 1 Te at 2.72 Å. The host's other largest moves are Zn by 0.47 Å and Te by 0.31 Å.", "nearest_atoms_Å": ["Ni 0.00 0.00 0.00", "Zn 1.43 -1.22 1.22", "Te -0.35 0.55 2.47", "Te -0.35 -2.47 -0.55", "Te 2.60 0.56 -0.56", "Te 2.88 -2.66 2.66"]}, "Bader_charges_and_volumes_in_r²SCAN": "Ni +0.00 e and 15.8 Å³", "elastic_dipole_eV": {"r²SCAN": [1.2, 1.9, 1.9, -1.5, 1.0, -1.0], "HSE06": [1.2, 1.8, 1.8, -1.3, 1.0, -1.0], "PBEsol": [0.5, 1.0, 1.0, -1.4, 1.0, -1.0]}, "relaxation_volume_Å3": {"r²SCAN": 5.4, "HSE06": 5.3, "PBEsol": 2.8}}, "hop": {"largest_moves_between_its_ends": "Ni by (-1.6, -1.6, 0.0) Å", "barrier_eV": {"r²SCAN": 0.42, "HSE06": 0.41, "PBEsol": 0.36}, "migration_dipole_eV": {"r²SCAN": [-0.1, 0.5, 0.5, -1.5, 1.0, -1.0], "HSE06": [0.1, 0.6, 0.6, -1.3, 1.0, -1.0], "PBEsol": [-0.8, -0.3, -0.3, -1.4, 1.0, -1.0]}, "migration_volume_Å3": {"r²SCAN": 1.0, "HSE06": 1.5, "PBEsol": -1.6}, "slopes_of_the_barrier": {"meV_per_%_of_biaxial_strain": {"(0 0 1), (0 1 0)": {"r²SCAN": 2, "HSE06": 0, "PBEsol": 8}, "(1 0 0)": {"r²SCAN": -12, "HSE06": -12, "PBEsol": -3}}, "meV_per_%_of_strain_under_uniaxial_stress": {"[1 1 0], [1 0 -1]": {"r²SCAN": 11, "HSE06": 9, "PBEsol": 14}, "[1 -1 0], [1 0 1]": {"r²SCAN": -9, "HSE06": -10, "PBEsol": -6}, "[0 1 1]": {"r²SCAN": 10, "HSE06": 8, "PBEsol": 12}, "[0 1 -1]": {"r²SCAN": -22, "HSE06": -19, "PBEsol": -15}}}, "classical_rates_with_an_assumed_prefactor_of_1e13_per_s": {"at_400_°C": {"log10_of_hops_per_s": {"r²SCAN": 9.9, "HSE06": 9.9, "PBEsol": 10.3}, "factor_at_1_GPa_of_pressure": {"r²SCAN": 0.9, "HSE06": 0.85, "PBEsol": 1.2}, "range_of_the_methods_in_decades": 0.5}}}, "agreement_of_the_methods": "Each of the defect's volumes and slopes has 3 methods. Of the 8 that aren't close to zero, they differ on the sign of 1 (the migration volume), and their range is a median 39% of the largest size.", "series_in_r²SCAN": {"hydrostatic_pressure": {"volume_change_%": [-1.5, 0.0, 1.5], "pressure_GPa": [0.77, 0.0, -0.72], "lowest_form": {"change_in_formation_energy_meV": [22, 0, -20], "mean_distance_from_Ni_to_its_3_nearest_Zn_Å": [2.503, 2.512, 2.521]}, "saddle": {"change_in_formation_energy_meV": [24, 0, -27], "mean_distance_from_Ni_to_its_1_nearest_Zn_Å": [2.257, 2.244, 2.231]}, "barrier_eV": [0.423, 0.421, 0.413]}, "biaxial_strain_on_(0 0 1)_unless_another_is_named": {"strain_%": [-2.0, -1.0, 0.0, 1.0, 2.0], "stress_GPa": [-1.47, -0.71, 0.0, 0.66, 1.27], "volume_change_per_unit_strain": 0.91, "lowest_form": {"change_in_formation_energy_meV": [26, 13, 0, -12, -25], "mean_distance_from_Ni_to_its_3_nearest_Zn_Å": [2.501, 2.507, 2.512, 2.518, 2.523]}, "saddle": {"plane": ["(0 0 1)", "(0 0 1)", null, "(1 0 0)", "(1 0 0)"], "change_in_formation_energy_meV": [2, 5, 0, -29, -68], "mean_distance_from_Ni_to_its_1_nearest_Zn_Å": [2.257, 2.249, 2.244, 2.232, 2.223]}, "barrier_eV": [0.397, 0.413, 0.421, 0.404, 0.377]}, "uniaxial_stress_along_[1 1 0]_unless_another_is_named": {"strain_%": [-1.0, 0.0, 1.0], "stress_GPa": [-0.7, 0.0, 0.66], "volume_change_per_unit_strain": 0.45, "lowest_form": {"direction": ["[1 -1 0]", null, "[1 1 0]"], "change_in_formation_energy_meV": [-7, 0, -21], "mean_distance_from_Ni_to_its_3_nearest_Zn_Å": [2.507, 2.512, 2.512]}, "saddle": {"direction": ["[1 1 0]", null, "[0 1 -1]"], "change_in_formation_energy_meV": [-6, 0, -31], "mean_distance_from_Ni_to_its_1_nearest_Zn_Å": [2.246, 2.244, 2.236]}, "barrier_eV": [0.422, 0.421, 0.41]}}, "run_times": ["r²SCAN relaxation and search for lower states of the perfect supercell, in the DFT code (256 atoms): 479 s on 32 vCPUs (AMD EPYC).", "r²SCAN relaxation and search for lower states, in the DFT code, in which at least one calculation stopped for want of memory (257 atoms): 1,544 s on 32 vCPUs (AMD EPYC 9755).", "r²SCAN relaxation and search for lower states, in the DFT code (257 atoms): 905 s on 32 vCPUs (AMD EPYC).", "r²SCAN relaxations and searches for lower states under strain of the perfect supercell, in the DFT code, 6 runs (256 atoms): 1,371 to 4,349 s each on 32 vCPUs (AMD EPYC 9755, Intel Xeon, Intel Xeon Platinum 8124M).", "r²SCAN relaxations and searches for lower states under strain, in the DFT code, in which at least one calculation stopped for want of memory (257 atoms): 1,689 s on 32 vCPUs (AMD EPYC 9755).", "r²SCAN relaxations and searches for lower states under strain, in the DFT code (257 atoms): 6,977 s on 32 vCPUs (AMD EPYC).", "r²SCAN saddle search and search for lower states, in the DFT code (257 atoms): 5,324 s on 32 vCPUs (AMD EPYC 9755).", "r²SCAN saddle searches and searches for lower states under strain, in the DFT code, in which at least one calculation stopped for want of memory (257 atoms): 5,341 s on 32 vCPUs (AMD EPYC 9755).", "r²SCAN saddle searches and searches for lower states under strain, in the DFT code (257 atoms): 5,994 s on 32 vCPUs (AMD EPYC).", "HSE06 relaxation and search for lower states of the perfect supercell, in the DFT code (256 atoms): 110 s on one H100.", "HSE06 relaxation and search for lower states, in the DFT code (257 atoms): 142 s on one H100.", "HSE06 saddle search and search for lower states, in the DFT code (257 atoms): 225 s on one H100.", "PBEsol relaxation and search for lower states of the perfect supercell, in the DFT code (256 atoms): 418 s on 32 vCPUs (AMD EPYC 9755).", "PBEsol relaxation and search for lower states, in the DFT code (257 atoms): 589 s on 32 vCPUs (AMD EPYC 9755).", "PBEsol saddle search and search for lower states, in the DFT code (257 atoms): 561 s on 32 vCPUs (Intel Xeon 6975P-C)."]}